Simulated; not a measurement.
{"formula": "C12H8F3N3O", "space_group": "P-1", "property": "band gap", "method": {"name": "HSE06, without phonons or spin–orbit coupling, but for the values that name the coupling", "program": "dft", "known_error": ""}, "notes": ["Coordinates of k are in the reciprocal axes of the conventional cell."], "structure": {"cell": {"a": 5.845, "b": 7.312, "c": 13.097, "alpha": 79.22, "beta": 86.43, "gamma": 68.96}, "sites": [["C", "2i", 0.0092, 0.01, 0.2089], ["C", "2i", 0.0216, 0.5259, 0.2248], ["C", "2i", 0.0795, 0.908, 0.3089], ["C", "2i", 0.0984, 0.1164, 0.6187], ["C", "2i", 0.1771, 0.5928, 0.6396], ["C", "2i", 0.1789, 0.7047, 0.5319], ["C", "2i", 0.1964, 0.3938, 0.8324], ["C", "2i", 0.2366, 0.9092, 0.8198], ["C", "2i", 0.3078, 0.8117, 0.9296], ["C", "2i", 0.346, 0.0326, 0.6476], ["C", "2i", 0.3945, 0.5117, 0.6968], ["C", "2i", 0.4142, 0.93, 0.7472], ["H", "2i", 0.1485, 0.0224, 0.1525], ["H", "2i", 0.18, 0.2534, 0.4754], ["H", "2i", 0.1887, 0.544, 0.1916], ["H", "2i", 0.2016, 0.3136, 0.9112], ["H", "2i", 0.2706, 0.8436, 0.3301], ["H", "2i", 0.3935, 0.1357, 0.2319], ["H", "2i", 0.4835, 0.051, 0.5914], ["H", "2i", 0.4394, 0.4704, 0.3374], ["O", "2i", 0.3664, 0.7287, 0.4953], ["N", "2i", 0.0316, 0.4261, 0.3215], ["N", "2i", 0.0416, 0.2244, 0.5181], ["N", "2i", 0.405, 0.4117, 0.7936], ["F", "2i", 0.1655, 0.7087, 0.9731], ["F", "2i", 0.2865, 0.9479, 0.9908], ["F", "2i", 0.4579, 0.3137, 0.0614]], "relaxed_in": "r²SCAN+rVV10", "starting_structure": "a measured one from the Crystallography Open Database"}, "values": {"band_gap_eV": 3.71, "gap_type": "indirect, but nearly direct", "valence_top_at": "zone-boundary point k = (0, 0.5, 0.5)", "conduction_bottom_at": "zone-boundary point k = (0, 0, 0.5)", "least_direct_gap_eV": 3.74, "least_direct_gap_at": "zone-boundary point k = (0, 0, 0.5)", "band_gap_with_spin_orbit_eV": 3.71}, "ground_state": {"method": "r²SCAN+rVV10", "program": "dft", "energy_above_hull_meV_per_atom": 288, "band_gap_eV": 2.88, "magnetic_order": "none"}, "notes_on_the_results": {"notes": ["Spin–orbit coupling doesn't change the gap in r²SCAN on this structure, and so is taken not to change HSE06's.", "The remaining notes are on the crystal's structure and ground state.", "Its volume ends 5% smaller than in the measured structure from which it began. The calculation leaves out thermal and zero-point expansion."]}, "run_times": {"this_property": ["HSE06 single point with band energies (54 atoms, 24 k-points, bands at 5 k-points): 62 s on 32 vCPUs (Intel Xeon).", "r²SCAN single point, 2 runs (54 atoms): 13 s (24 k-points) and 32 s (96 k-points) on 16 vCPUs (Intel Xeon).", "r²SCAN single point with band energies, 2 runs (54 atoms, 24 k-points): 17 s (bands at 30 k-points) and 41 s (bands at 87 k-points) on 16 vCPUs (Intel Xeon).", "r²SCAN+SOC single point with band energies (54 atoms, 24 k-points, with a search for the band edges over many further k-points): 18 s on 16 vCPUs (AMD EPYC).", "Together these used 65 vCPU-minutes.", "Of these, the runs added for a study of the band edges with spin–orbit coupling (methods run: r²SCAN, r²SCAN+SOC) used 32 vCPU-minutes.", "A calculation may also rest on runs that weren't added for it."]}}